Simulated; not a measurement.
{"formula": "ScZn3", "space_group": "P6_3/mmc", "property": "plasma frequency and Fermi velocity", "method": {"name": "r²SCAN", "program": "The DFT code and BoltzTraP2 26.3.1", "known_error": "In our tests on 28 metals, its plasma frequencies missed the measured ones by 13% in the median and were mostly too high, most of all in the magnets Fe and FeSn, at 1.7 and 2.6 times the measured."}, "notes": ["BoltzTraP2 interpolated the bands from 128 irreducible k-points. The sums over the Fermi surface are at 300 K, without spin–orbit coupling. The plasma frequency is Drude's, unscreened. All electrons are taken to have one mean free path λ, which isn't calculated. Correlations that make electrons heavier are left out."], "caution": "The crystal's structure or ground state is in some doubt; see the notes after the results.", "structure": {"cell": {"a": 5.86, "c": 4.323}, "sites": [["Sc", "2c", "1/3", "2/3", 0.25], ["Zn", "6h", 0.8428, 0.6856, 0.25]], "relaxed_in": "r²SCAN", "starting_structure": "a calculated one from the Materials Project"}, "values": {"plasma_frequency_eV": 4.75, "rms_fermi_velocity_1e5_m_per_s": 5.79, "resistivity_times_mean_free_path_1e-16_ohm_m2": 13.4, "lowest_plasma_frequency_eV": 4.56, "highest_plasma_frequency_eV": 5.12, "resistivity_times_mean_free_path_along_best_axis_1e-16_ohm_m2": 11.5, "resistivity_times_mean_free_path_along_worst_axis_1e-16_ohm_m2": 14.6}, "ground_state": {"method": "r²SCAN", "program": "dft", "energy_above_hull_meV_per_atom": 30, "magnetic_order": "none"}, "notes_on_the_results": {"notes": ["The plasma frequency is 4.56 eV in the ab plane and 5.12 along c, with a root mean square of 4.75. On their own k-mesh, these sums have 0.41 states per eV and atom at the Fermi level.", "The resistivity times λ is 14.6 × 10⁻¹⁶ Ω m² in the ab plane and 11.5 along c, with a harmonic mean of 13.4.", "The remaining notes are on the crystal's structure and ground state.", "The crystal lies 30 meV per atom above another structure of this formula, one built by analogy with a form of LuZn₃, in space group Pnma."]}, "run_times": {"this_property": ["r²SCAN single point with band energies, 2 runs (8 atoms, 441 k-points): 13 s (bands at 60 k-points) and 15 s (bands at 128 k-points) on 4 vCPUs (Intel Xeon).", "r²SCAN single point with band energies (8 atoms, 441 k-points, bands at 320 k-points): 12 s on 16 vCPUs (Intel Xeon).", "BoltzTraP2, band interpolation and Boltzmann transport, 2 runs (8 atoms, 6 bands): 7 s (60 irreducible k-points) and 7 s (128 irreducible k-points) on 4 vCPUs (AMD EPYC).", "Together these used 6.0 vCPU-minutes."]}}